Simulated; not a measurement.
{"property": "how strain changes a hop's barrier", "host": "bcc Ta", "formula": "Ta", "defect": "Ge on a site of Ta paired with a vacancy of Ta", "symbol": "Ge_Ta–v_Ta", "method": "Plane-wave PAW DFT, in a supercell of 128 sites with 4×4×4 k-points, Methfessel–Paxton smearing of 0.2 eV and the defect's own symmetry, at 0 K and without vibrations, dispersion or spin–orbit coupling. The starts are the lowest form and the highest saddle of the lowest path for long-range travel that a search with elastic bands had found in r²SCAN, without strain and with an older build. That path keeps the vacancy within 4.7 Å of the guest. PBEsol relaxed the atoms to 0.005 eV/Å without strain, and to 0.01 at each strain of the series. The saddle, to twice those forces, came from a minimum-mode search on 2×2×2 k-points that tested its curvature and order once but not its ends, and was mostly followed by relaxations across that mode and our own Newton steps along it. r²SCAN and RPBE each moved the atoms again, without strain. Each method has its own lattice and elastic constants, and its cutoff's middle is 390 eV in PBEsol, 450 eV in r²SCAN and 390 eV in RPBE. Each relaxed cell was searched for lower electronic states of that symmetry. A strained one starts from the unstrained structure and magnetic order, so another form may come lower under strain. Dipoles come from the stress less the perfect supercell's, averaged over the defect's own symmetry.", "known_error": "This kind missed its check against measurements. The main methods missed five measured migration volumes, all small and four of them in metals, by 93% of their mean size on average, and one in its sign. PBEsol came within 15% on average of ten activation volumes of diffusion in Cu, Ag, Au and Al, but those are mostly the vacancy's formation. Five interstitials' anisotropies at rest in bcc metals came within 4% on average, though four were measured only as one range. No compound or saddle's anisotropy was checked. The k-mesh suits the barrier and the migration volume, in which its error mostly cancels, but is coarse for each state's own relaxation volume and dipole. ", "definitions": "Strain and stress are positive in tension. The conventional cell's a lies along x and its b in the plane of x and y, and tensors are listed as xx, yy, zz, yz, xz and xy. The elastic dipole is minus the formation energy's slope in the strain, with the atoms' chemical potentials fixed. The relaxation volume is that energy's slope in the pressure, where 1 Å³ is 6.24 meV/GPa. It's the crystal's change of volume at a fixed number of sites. An atom's listed neighbours are only its nearest, and may leave out bonds that are over about a tenth longer. So these volumes and the series leave out the new site that a vacancy's atom may take elsewhere, which its formation volume and enthalpy would include. The barrier is the saddle's energy over the lowest form's, which needn't lie beside it, and leaves out the defect's formation. The migration dipole is the saddle's less the mean over the lowest form's orientations, and a positive migration volume means that pressure raises the barrier. Under biaxial strain the crystal is a film on the named plane with a free face, and under uniaxial stress a bar along the named direction with free sides, both by linear elasticity. Slopes are for the printed orientation under each equivalent plane or direction. The series takes at each sign the one that lowers the energy most, as if the defect could turn, and does so for the form and the saddle separately, so it gives the easiest copy of this hop, which needn't be enough for long-range travel. The barrier's slopes hold only while a strain splits the lowest form's orientations by less than kT.", "notes": [], "host_crystal": {"space_group": "Im-3m", "a_b_c_Å": {"PBEsol": [3.281, 3.281, 3.281], "r²SCAN": [3.304, 3.304, 3.304], "RPBE": [3.339, 3.339, 3.339]}, "volume_per_atom_Å3": {"PBEsol": 17.65, "r²SCAN": 18.04, "RPBE": 18.61}, "bulk_modulus_GPa": {"PBEsol": 206, "r²SCAN": 201, "RPBE": 186}, "elastic_constants_in_PBEsol_GPa": {"C11": 286, "C12": 166, "C44": 77}}, "lowest_form": {"structure_in_PBEsol": {"point_group_within_0.04_Å": "4mm", "in_words": "One Ge has 8 Ta at 2.80 to 2.85 Å, and lies on a site of Ta, which in the perfect crystal has 8 neighbours at a mean 2.84 Å. A site of Ta, which in the perfect crystal has 8 neighbours at a mean 2.84 Å, is empty, with 8 Ta at 2.66 to 2.70 Å from its middle.", "nearest_atoms_Å": ["Ge -1.69 0.00 0.00", "Ta 0.15 1.54 -1.54", "Ta 0.15 1.54 1.54", "Ta 0.15 -1.54 -1.54", "Ta 0.15 -1.54 1.54", "Ta 3.26 1.56 -1.56", "Ta 3.26 1.56 1.56", "Ta 3.26 -1.56 -1.56", "Ta 3.26 -1.56 1.56", "Ta -3.22 -1.66 -1.66", "Ta -3.22 -1.66 1.66", "Ta -3.22 1.66 -1.66", "Ta -3.22 1.66 1.66"]}, "Bader_charges_and_volumes_in_PBEsol": "Ge -0.97 e and 18.9 Å³", "elastic_dipole_eV": {"PBEsol": [-13.9, -14.9, -14.9, 0.0, 0.0, 0.0], "r²SCAN": [-14.4, -15.0, -15.0, 0.0, 0.0, 0.0], "RPBE": [-13.3, -13.7, -13.7, 0.0, 0.0, 0.0]}, "relaxation_volume_Å3": {"PBEsol": -11.3, "r²SCAN": -11.8, "RPBE": -11.7}}, "saddle": {"structure_in_PBEsol": {"point_group_within_0.04_Å": "m", "in_words": "One Ge has 8 Ta at 2.78 to 2.91 Å, and lies on a site of Ta, which in the perfect crystal has 8 neighbours at a mean 2.84 Å. One Ta lies between the sites, with 5 Ta at 2.75 to 2.83 Å and 1 Ge at 2.78 Å. A site of Ta, which in the perfect crystal has 8 neighbours at a mean 2.84 Å, is empty, with 4 Ta at 2.66 to 2.71 Å, 2 Ta at 2.86 Å and 1 Ge at 2.90 Å from its middle. A site of Ta, which in the perfect crystal has 8 neighbours at a mean 2.84 Å, is empty, with 7 Ta at 2.64 to 2.89 Å from its middle.", "nearest_atoms_Å": ["Ge -0.61 -1.91 0.61", "Ta 0.20 0.62 -0.20", "Ta -2.12 -0.09 2.12", "Ta 2.55 1.38 -2.55", "Ta 2.57 -1.73 0.56", "Ta -0.56 -1.73 -2.57", "Ta 2.59 -1.75 -2.59", "Ta -2.17 3.03 -0.97", "Ta 0.97 3.03 2.17", "Ta -2.18 3.03 2.18", "Ta -2.31 -0.17 -1.00", "Ta 1.00 -0.17 2.31", "Ta 2.71 1.46 0.61", "Ta -0.61 1.46 -2.71", "Ta 1.02 -3.49 -1.02", "Ta -2.27 -3.45 -1.06", "Ta 1.06 -3.45 2.27", "Ta -2.27 -3.46 2.27", "Ta 1.03 3.19 -1.03"]}, "Bader_charges_and_volumes_in_PBEsol": "Ge -0.91 e and 18.6 Å³; Ta +0.10 e and 20.3 Å³", "elastic_dipole_eV": {"PBEsol": [-13.9, -14.2, -13.9, -2.0, 2.6, 2.0], "r²SCAN": [-14.1, -14.9, -14.1, -1.8, 2.2, 1.8], "RPBE": [-12.6, -13.4, -12.6, -1.8, 2.2, 1.8]}, "relaxation_volume_Å3": {"PBEsol": -10.9, "r²SCAN": -11.4, "RPBE": -11.1}}, "hop": {"largest_moves_between_its_ends": "Ta by (1.4, -1.5, -1.4) Å", "barrier_eV": {"PBEsol": 0.82, "r²SCAN": 0.92, "RPBE": 0.82}, "migration_dipole_eV": {"PBEsol": [0.7, 0.3, 0.7, -2.0, 2.6, 2.0], "r²SCAN": [0.7, -0.1, 0.7, -1.8, 2.2, 1.8], "RPBE": [1.0, 0.1, 1.0, -1.8, 2.2, 1.8]}, "migration_volume_Å3": {"PBEsol": 0.4, "r²SCAN": 0.4, "RPBE": 0.6}, "slopes_of_the_barrier": {"meV_per_%_of_biaxial_strain": {"(1 1 0), (0 1 -1)": {"PBEsol": 34, "r²SCAN": 30, "RPBE": 26}, "(1 -1 0), (0 1 1)": {"PBEsol": -47, "r²SCAN": -44, "RPBE": -46}, "(1 0 -1)": {"PBEsol": -56, "r²SCAN": -43, "RPBE": -45}, "(1 0 1)": {"PBEsol": 50, "r²SCAN": 46, "RPBE": 42}}, "meV_per_%_of_strain_under_uniaxial_stress": {"[1 0 0], [0 0 1]": {"PBEsol": -3, "r²SCAN": -5, "RPBE": -6}, "[0 1 0]": {"PBEsol": 2, "r²SCAN": 6, "RPBE": 6}}}, "classical_rates_with_an_assumed_prefactor_of_1e13_per_s": {"at_400_°C": {"log10_of_hops_per_s": {"PBEsol": 6.8, "r²SCAN": 6.1, "RPBE": 6.8}, "factor_at_1_GPa_of_pressure": {"PBEsol": 0.95, "r²SCAN": 0.96, "RPBE": 0.94}, "range_of_the_methods_in_decades": 0.8}}}, "agreement_of_the_methods": "Each of the defect's volumes and slopes has 3 methods. Of the 7 that aren't close to zero, they agree on every sign, and their range is a median 15% of the largest size.", "series_in_PBEsol": {"hydrostatic_pressure": {"volume_change_%": [-1.5, 0.0, 1.5], "pressure_GPa": [3.18, 0.0, -3.0], "lowest_form": {"mean_distance_from_Ge_to_its_8_nearest_Ta_Å": [2.809, 2.827, 2.846], "mean_distance_from_an_empty_site_of_Ta_to_its_neighbours_Å": [2.663, 2.683, 2.703]}, "saddle": {"mean_distance_from_Ge_to_its_8_nearest_Ta_Å": [2.814, 2.831, 2.848], "mean_distance_from_an_empty_site_of_Ta_to_its_neighbours_less_any_that_has_left_its_site_Å": [2.753, 2.772, 2.791]}, "barrier_eV": [0.833, 0.825, 0.816]}, "biaxial_strain_on_(1 1 0)_unless_another_is_named": {"strain_%": [-2.0, -1.0, 0.0, 1.0, 2.0], "stress_GPa": [-6.45, -3.11, 0.0, 2.81, 5.25], "volume_change_per_unit_strain": 0.96, "lowest_form": {"plane": ["(1 1 0)", "(1 1 0)", null, "(0 1 -1)", "(0 1 -1)"], "mean_distance_from_Ge_to_its_8_nearest_Ta_Å": [2.802, 2.814, 2.827, 2.838, 2.849], "mean_distance_from_an_empty_site_of_Ta_to_its_neighbours_Å": [2.653, 2.669, 2.683, 2.694, 2.706]}, "saddle": {"plane": ["(1 0 1)", "(1 0 1)", null, "(1 0 -1)", "(1 0 -1)"], "mean_distance_from_Ge_to_its_8_nearest_Ta_Å": [2.808, 2.819, 2.831, 2.845, 2.858], "mean_distance_from_an_empty_site_of_Ta_to_its_neighbours_less_any_that_has_left_its_site_Å": [2.757, 2.765, 2.772, 2.787, 2.804]}, "barrier_eV": [0.746, 0.782, 0.825, 0.771, 0.711]}, "uniaxial_stress_along_[1 0 0]_unless_another_is_named": {"strain_%": [-1.0, 0.0, 1.0], "stress_GPa": [-1.66, 0.0, 1.61], "volume_change_per_unit_strain": 0.26, "lowest_form": {"direction": ["[0 1 0]", null, "[1 0 0]"], "mean_distance_from_Ge_to_its_8_nearest_Ta_Å": [2.823, 2.827, 2.83], "mean_distance_from_an_empty_site_of_Ta_to_its_neighbours_Å": [2.679, 2.683, 2.686]}, "saddle": {"direction": ["[0 1 0]", null, "[1 0 0]"], "mean_distance_from_Ge_to_its_8_nearest_Ta_Å": [2.825, 2.831, 2.832], "mean_distance_from_an_empty_site_of_Ta_to_its_neighbours_less_any_that_has_left_its_site_Å": [2.769, 2.772, 2.775]}, "barrier_eV": [0.826, 0.825, 0.827]}}, "run_times": ["PBEsol relaxation and search for lower states of the perfect supercell, in the DFT code (128 atoms): 106 s on 32 vCPUs (AMD EPYC).", "PBEsol relaxation and search for lower states, in the DFT code (127 atoms): 499 s on 32 vCPUs (AMD EPYC).", "PBEsol relaxations and searches for lower states under strain of the perfect supercell, in the DFT code, 7 runs (128 atoms): 295 to 2,877 s each on 32 vCPUs (AMD EPYC, Intel Xeon).", "PBEsol relaxations and searches for lower states under strain, in the DFT code, 3 runs (127 atoms): 1,608 to 5,069 s each on 32 vCPUs (Intel Xeon).", "PBEsol saddle search, in the DFT code (127 atoms): 1,077 s on 32 vCPUs (Intel Xeon).", "PBEsol saddle search and search for lower states, in the DFT code (127 atoms): 1,549 s on 32 vCPUs (Intel Xeon).", "PBEsol saddle searches and searches for lower states under strain, in the DFT code, 3 runs (127 atoms): 2,339 to 6,680 s each on 32 vCPUs (AMD EPYC, AMD EPYC 9755, Intel Xeon).", "PBEsol saddle searches and searches for lower states under strain, in the DFT code, in which at least one calculation stopped for want of memory (127 atoms): 1,479 s on 32 vCPUs (AMD EPYC).", "r²SCAN relaxation and search for lower states of the perfect supercell, in the DFT code (128 atoms): 153 s on 32 vCPUs (AMD EPYC).", "r²SCAN relaxation and search for lower states, in the DFT code (127 atoms): 1,077 s on 32 vCPUs (Intel Xeon).", "r²SCAN saddle search and search for lower states, in the DFT code (127 atoms): 1,989 s on 32 vCPUs (AMD EPYC).", "RPBE relaxation and search for lower states of the perfect supercell, in the DFT code (128 atoms): 99 s on 32 vCPUs (AMD EPYC).", "RPBE relaxation and search for lower states, in the DFT code (127 atoms): 781 s on 32 vCPUs (Intel Xeon).", "RPBE saddle search and search for lower states, in the DFT code (127 atoms): 1,665 s on 32 vCPUs (AMD EPYC 9755)."]}